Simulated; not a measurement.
{"formula": "HgS", "space_group": "Pmmn", "property": "refractive index and optical absorption", "method": {"name": "r²SCAN+rVV10 by independent particles, moved to HSE06's gap, without excitons, local fields, phonons or spin–orbit coupling", "program": "dft", "known_error": "In our tests on 54 crystals with direct gaps over 1.2 eV, it missed the refractive index measured below the gap by 3% on average, while Abbe numbers were about a quarter too high, and absorption near the edge was often only half the measured."}, "caution": "Some of these results are doubtful; see the notes after them.", "values": {"refractive_index_at_long_wavelengths": 2.95, "electronic_permittivity": 8.71, "refractive_index_at_589_nm": 3.14, "refractive_index_at_589_nm_by_polarisation": {"along a": 3.24, "along b": 3.04, "along c": 3.15}, "birefringence_at_long_wavelengths": 0.351, "birefringence_at_589_nm": 0.201, "abbe_number": null, "onset_of_direct_absorption_at_1_per_μm_eV": 0.93, "onset_above_band_gap_eV": 0.04, "onset_of_direct_absorption_at_10_per_μm_eV": 2.19, "direct_absorption_at_589_nm_per_μm": 9.2, "efficiency_of_an_ideal_solar_cell_0.5_μm_thick_by_direct_absorption_percent": 28.1}, "measured": ["Measured on HgS (β, cubic, F-43m): electronic permittivity 11.3.", "Measured on HgS (cinnabar, P3121): refractive index 2.854 (at 589 nm).", "Measured on HgS (phase not stated): refractive index 2.822 (at 589 nm, in the basal plane).", "Measured on HgS (phase not stated): refractive index 3.232 (single crystal, at 633 nm, along c).", "Measured on HgS (cinnabar, P3121): refractive index 2.9028 (single crystal, at 620 nm, in the basal plane).", "Measured on HgS (P3121): refractive index 3.256 (at 620 nm, along c, 295 K).", "Measured on HgS (α, P3121): refractive index 2.854 (at 589 nm, in the basal plane, 298 K).", "Measured on HgS (P3121): refractive index 2.8522 (at 10000 nm, along c, 295 K).", "Measured on HgS (cinnabar, P3121): size of the birefringence 0.347 (at 589 nm, mean value, natural mineral).", "Measured on HgS (cinnabar, P3121): size of the birefringence 0.351 (single crystal, at 589 nm)."], "structure": {"origin_choice": 2, "cell": {"a": 4.221, "b": 12.604, "c": 5.672}, "sites": [["Hg", "2a", 0.25, 0.25, 0.0005], ["Hg", "4e", 0.25, 0.6094, 0.572], ["S", "2b", 0.25, 0.75, 0.2569], ["S", "4e", 0.25, 0.0692, 0.2108]], "relaxed_in": "r²SCAN+rVV10", "starting_structure": "a calculated one from the Alexandria database"}, "ground_state": {"method": "r²SCAN+rVV10", "program": "dft", "energy_above_hull_meV_per_atom": 120, "magnetic_order": "none"}, "notes_on_the_results": {"notes": ["Every transition is moved up by 0.54 eV, which makes the least direct gap 0.90 eV, as in HSE06. That is also its band gap.", "The transition across r²SCAN+rVV10's least direct gap, at Γ, is allowed: its Kane energy 2|p|²/m is 2.39 eV, as a mean over polarisations (7.2 along a, 0.00 along b and 0.00 along c).", "Some polarisation reaches 1 per μm at 0.90 eV, and at 1.15 eV all of them do, a spread of 0.25 eV. By axis, it is first reached at 0.90 eV along a, 1.15 eV along b and 1.14 eV along c.", "Up to 8 eV, the mean ε₂, smoothed by 0.1 eV, has a peak of 7.8 at 3.5 eV.", "Light of 589 nm lies above the direct gap, so the index there is the real part of a complex one, which we haven't tested and which can change fast with the wavelength. The mean index rises by 0.2250 from 656 to 486 nm, for an Abbe number of 9.5, which doesn't count, since the crystal absorbs at or near those wavelengths.", "Sunlight (AM1.5G) offers 52.1 mA/cm² above the band gap of 0.90 eV, of which a film 500 nm thick on a mirror, with no reflection at its front, absorbs 50.0. With only the radiative loss of a perfect absorber with that gap, a film's efficiency would be 28.1%. That is as uncertain as the absorption near the edge.", "The shift exceeds the gap that it corrects, so the strength of the absorption near the edge is uncertain. Local fields would lower the index and the absorption most for light polarised perpendicular to its layers. In our tests on four layered semiconductors, that index less the one within the layers was 0.2 to 0.6 too high, so a large birefringence may be half the real one, and a small one many times too small or of the wrong sign. If p, d or f levels of Hg form a band edge, spin–orbit coupling mixes them, which can shrink the spread between polarisations.", "The onsets share the error of HSE06's gap. In our tests on 27 semiconductors to which it gave under 1 eV, HSE06 missed the measured gap by 0.2 eV on average.", "The remaining notes are on the crystal's structure and ground state.", "The crystal's relaxation moved far from the starting structure.", "The crystal lies 120 meV per atom above another structure of this formula, a measured one (COD 9012082) in space group P3_221.", "In r²SCAN+rVV10, a gap as narrow as this crystal's is often half the real one, or less."]}, "run_times": {"this_property": ["HSE06 single point (12 atoms, 64 k-points): 21 s on 16 vCPUs (AMD EPYC).", "r²SCAN+rVV10 single point with independent-particle optics (12 atoms, 126 k-points, 63-point k-mesh for the optics, 134 bands, k·p interpolation between the k-points): 41 s on 4 vCPUs (AMD EPYC).", "r²SCAN+rVV10 single point with independent-particle optics (12 atoms, 126 k-points, 1 k-point for the optics, 16 empty bands): 20 s on 4 vCPUs (AMD EPYC).", "Together these used 9.7 vCPU-minutes."]}}